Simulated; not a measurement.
{"formula": "B4C", "space_group": "R-3m", "property": "point defect", "of": {"defect": "Al on C's site", "site": ["C", "3a", 0, 0, 0]}, "method": {"name": "r²SCAN supercell at one k-point, searched from several starting structures in PBEsol, corrected for its size, and set against HSE06's band edges", "program": "VASP 6.6.1, with our DFT code for the band edges and the permittivity, and pydefect 0.10.1 for the correction", "known_error": "Twenty-four acceptors' levels were 0.26 eV from measured ones on average, and mostly too deep; formation energies were 0.5 eV off for Schottky and Frenkel pairs, nearly all in halides, and a like calculation of neutral oxygen vacancies was 0.8 eV off."}, "notes": ["The remaining notes are on the crystal's structure and ground state.", "A real form can lie above another if it is made at high pressure or temperature. DFT can also misrank two forms, as r²SCAN puts rutile above anatase, and hcp Co above bcc.", "The gap in r²SCAN is typically 20 to 30% too narrow, by our tests."], "caution": "Some of these results are doubtful; see the notes after them.", "values": {"host_band_gap_eV": 2.53, "stable_charges": [1, 0, -1], "transition_levels": [{"charges": "+1/0", "above_valence_band_eV": 1.1, "below_conduction_band_eV": 1.43}, {"charges": "0/-1", "above_valence_band_eV": 2.04, "below_conduction_band_eV": 0.49}], "formation_energy_with_fermi_level_at_valence_band_top_eV": {"+2": -0.64, "+1": -1.13, "0": -0.02, "-1": 2.02}, "formation_energy_with_fermi_level_in_mid_gap_eV": -0.02, "growth_for_these_energies": {"favours_the_defect": "most", "chemical_potentials_from_elements_at_0_K_eV": {"Al": -0.48, "C": 0.0}, "in_equilibrium_with": ["the phases into which the crystal would decompose, in its place", "elemental C", "solid B₁₃C₂ from the Materials Project", "solid Al₃BC₃ from the Materials Project"]}, "unpaired_electrons": {"+1": 0, "0": 1, "-1": 0}, "capture_of_a_carrier": {"charge_before": -1, "captures": "hole", "zero_phonon_line_eV": 2.04, "relaxation_energy_eV": 0.2, "mean_phonon_energy_meV": 77, "huang_rhys_factor": null, "classical_barrier_to_nonradiative_capture_eV": 4.33, "emission_peak_if_radiative_eV": 1.84, "emission_width_at_300_K_eV": 0.3}}, "structure": {"cell": {"a": 5.632, "c": 12.076}, "sites": [["B", "18h", 0.1079, 0.8921, 0.3861], ["B", "18h", 0.166, 0.834, 0.1404], ["C", "3a", 0, 0, 0], ["C", "6c", 0, 0, 0.1098]], "relaxed_in": "r²SCAN", "starting_structure": "a calculated one from the Alexandria database"}, "ground_state": {"method": "r²SCAN", "program": "our DFT code", "energy_above_hull_meV_per_atom": 78, "magnetic_order": "none"}, "notes_on_the_results": {"notes": ["Charges from +3 to −1 were calculated, in a supercell of 120 atoms whose images lie 10.3 Å apart. There, at one mean-value k-point, away from Γ, VASP relaxed 15 defect structures with PBEsol, and then, with r²SCAN, the best at each charge that the defect held. A relaxation stops, often at its first step in the second functional, once it is predicted to gain under 4 meV more in the first or 8 meV in the second, and that gain is counted. One that runs out of steps may have up to 50 meV left. The size correction (after Kumagai and Oba) uses a static permittivity of 7.9 to 10.4 by axis. Of two sites it is on the one that is lowest at a charge of −1, by 2.24 eV in PBEsol. Its other charges were started only there, and on another site its levels may differ.", "Aligned by the mean electrostatic potential, HSE06's valence-band top lies 0.54 eV below r²SCAN's, and its conduction-band bottom 0.18 eV above r²SCAN's, whose gap is 1.80 eV with the supercell's settings. Unless it is said below, a deep level stays put while those edges move, so its depth changes by that edge's shift.", "At a charge of −1, it has 2 C at 1.82 Å and 1 B at 2.11 Å, where C had 2 C at 1.33 Å, and lies 0.8 Å off the site. At a charge of 0, with one unpaired electron and 52% of the atoms' spin on two C, it has 2 C at 1.86 Å and 5 B at 2.08 to 2.21 Å, where C had 2 C at 1.33 Å and 2 B at 2.34 Å, and lies 0.9 Å off the site. At a charge of +1, it has 2 C at 1.88 to 1.94 Å and 7 B at 2.07 to 2.28 Å, where C had 2 C at 1.33 Å and 2 B at 2.34 Å, and lies 1.0 Å off the site.", "These energies put the crystal 36 meV per atom above its competing phases of other formulas, so it is taken as level with them, which narrows the chemical potentials' range or fixes them.", "At a charge of −1 the defect can capture a hole from the valence-band top, which frees 2.04 eV. The atoms then move, by 4.8 amu^½ Å in mass-weighted distance, and give 0.20 eV to phonons, so the emission peaks at 1.84 eV. Of that relaxation, 0.02 eV is the correction for the cell's size, mostly for the ions' polarisation beyond it. The motion and its forces are only those within the cell. By the forces that set off that motion, the phonons' mean energy is 77 meV, and so the Huang–Rhys factor is 2.6. That makes the band 0.29 eV wide at half its height in the cold, and 0.30 eV at 300 K. The two states' parabolas cross 4.3 eV up, which is the classical barrier to capture without light. Any error in HSE06's gap passes into these energies. Stiff modes rule the phonons' mean energy, and far softer ones the atoms' motion, so that Huang–Rhys factor can't be trusted. In our tests in GaN, this method's emission peaks were 0.15 to 0.9 eV too low.", "With the Fermi level at the valence-band top, the formation energy is 0.27 eV at a charge of +3. By these runs that charge is never stable, and in a larger cell the defect may not keep it.", "With the Fermi level less than 1.13 eV above the valence-band top, or less than 0.51 eV below the conduction-band bottom, its energy is below zero, so it would form until it had pushed the Fermi level back. When neutral it costs about nothing, so it mixes freely with the host.", "At a charge of +2, where it isn't stable, the last carriers may be the band's own, which only so small a cell holds near the defect. Only the nearest neighbours are listed, so longer bonds may be left out. HSE06 often makes so wide a gap too narrow, by a few tenths of an eV or, in the widest, by over 2 eV, so levels may lie further from one edge or both than is given, and one just inside the true gap may be missed. The edges' error also passes into the formation energies of charged states, and of those with a shallow or localised carrier.", "The remaining notes are on the crystal's structure and ground state.", "The crystal lies 78 meV per atom above another structure of this formula, one from the Materials Project in space group Cm."]}, "run_times": {"this_property": ["Our DFT code, r²SCAN single point (15 atoms, 80 k-points): 3 s on 4 vCPUs (AMD EPYC).", "Our DFT code, HSE06 single point with band energies (15 atoms, 80 k-points, bands at 5 k-points): 31 s on 16 vCPUs (AMD EPYC).", "Our DFT code, r²SCAN single point with band energies (15 atoms, 175 k-points, bands at 4 k-points): 7 s on 4 vCPUs (AMD EPYC).", "Our DFT code, r²SCAN DFPT Γ-point phonons, permittivity and Born charges with their ground state (15 atoms, 175 k-points, further k-points of its own for the field's response): 18 s on 16 vCPUs (AMD EPYC).", "pydefect, finite-size charge corrections, 16 runs: 2 to 3 s each on 4 vCPUs (AMD EPYC), summing to 35 s.", "Its runs, timed or not, include those on the perfect crystal, and any on an element, but not those behind its hull of competing phases."]}}